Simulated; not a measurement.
{"formula": "Ag2CdSiTe2Se2", "space_group": "C2", "property": "surface energy and band edges", "of": {"face": "(1 0 0)", "termination": "half a plane of Ag, with Te at 1.49 Å beneath it as cut"}, "method": {"name": "r²SCAN+rVV10 on a slab, with HSE06 for the band edges that are marked so", "program": "dft", "known_error": "In our tests on ten faces, ionisation energies were on average 0.4 eV off in HSE06 and 0.8 in r²SCAN, and up to 1.1 and 1.7 too low (MgO), and seven faces' affinities 0.3 and 0.4 eV off on average, and up to 0.9 and 1.2; the surface energy is untested."}, "notes": ["The cut leaves half of one plane on each side, and a face that ends in a whole plane can have very different values.", "The cut breaks 5.5 Ag–Se (2.61 Å) and 5.5 Ag–Te (2.78 Å) bonds per nm², for the two new faces together.", "The slab is bare and stoichiometric. A learned potential (PET-OMat) chose its cut and starting positions, from which r²SCAN+rVV10 relaxed it, with its middle held. A reconstruction may have been missed.", "The remaining notes are on the crystal's structure and ground state.", "r²SCAN+rVV10 puts Cu's and Ag's filled d levels too high, so such a compound's gap is typically 0.6 to 1.1 eV too narrow, and can close.", "With spin–orbit coupling a gap in r²SCAN+rVV10 is usually too narrow, so it needn't be nearer the real one than the gap without."], "caution": "Some of these results are doubtful; see the notes after them.", "values": {"surface_energy_J_per_m2": 0.34, "ionisation_energy_eV": 4.97, "electron_affinity_eV": 4.16, "ionisation_energy_hse06_eV": 5.25, "electron_affinity_hse06_eV": 3.92, "gap_at_face_eV": 0.81, "tensile_surface_stress_averaged_over_directions_N_per_m": 0.2, "outer_atoms_move_out_from_slab_middle_A": {"Ag": -1.28}}, "structure": {"cell": {"a": 13.541, "b": 6.044, "c": 6.004, "beta": 114.75}, "sites": [["Ag", "4c", 0.2487, 0, 0.2842], ["Cd", "2a", 0, 0.533, 0], ["Si", "2b", 0, 0.051, 0.5], ["Te", "4c", 0.1277, 0.8039, 0.8387], ["Se", "4c", 0.1102, 0.253, 0.3738]], "relaxed_in": "r²SCAN+rVV10", "starting_structure": "a calculated one from the Open Quantum Materials Database", "slab": {"atoms": 32, "thickness_A": 24.6, "surface_cell": {"a": 6.04, "b": 6.0, "gamma": 90.0}}}, "ground_state": {"method": "r²SCAN+rVV10", "program": "dft", "energy_above_hull_meV_per_atom": 60, "magnetic_order": "none"}, "notes_on_the_results": {"notes": ["Relaxing moves Ag atoms by up to 1.3 Å, so the values are of a face that has rearranged, and may no longer end as it was cut.", "The values leave out spin–orbit coupling, which takes the crystal's gap from 0.81 to 0.70 eV, and can move both band edges."]}, "run_times": {"this_property": ["The learned potential PET-OMat, first guess at the structure, which DFT may not use (8 atoms): 12 s on 4 vCPUs (AMD EPYC).", "The learned potential PET-OMat, screening and relaxations of candidate slabs, 3 runs (at most 128 atoms): from 58 s (1 face) to 6.3 min (15 faces) on 16 vCPUs (AMD EPYC), summing to 8.8 min.", "r²SCAN+rVV10 relaxation in a fixed cell, 10 runs (cell with vacuum): from 50 s (24 atoms, 16 k-points, 6 steps) to 4.9 min (48 atoms, 8 k-points, 17 steps) on 16 vCPUs (AMD EPYC), summing to 23 min.", "r²SCAN+rVV10 single point, 26 runs: from 20 s (16 atoms, 105 k-points) to 5.0 min (64 atoms, 40 k-points, cell with vacuum) on 16 vCPUs (AMD EPYC), summing to 41 min.", "r²SCAN+rVV10 single point, 2 runs: 31 s (24 atoms, 9 k-points, cell with vacuum) and 39 s (8 atoms, 150 k-points) on 4 vCPUs (AMD EPYC).", "r²SCAN+rVV10 single point with band energies, 5 runs (cell with vacuum): from 62 s (32 atoms, 25 k-points, bands at 16 k-points) to 4.1 min (64 atoms, 12 k-points, bands at 17 k-points) on 16 vCPUs (AMD EPYC), summing to 15 min.", "r²SCAN+rVV10 single point with band energies, 2 runs (8 atoms, bands at 1 k-point): 17 s (75 k-points) and 20 s (100 k-points) on 4 vCPUs (AMD EPYC).", "HSE06 single point with band energies (8 atoms, 75 k-points, bands at 2 k-points): 38 s on 16 vCPUs (AMD EPYC).", "HSE06 single point, 4 runs (cell with vacuum): from 69 s (24 atoms, 9 k-points) to 8.3 min (48 atoms, 6 k-points) on 16 vCPUs (AMD EPYC), summing to 24 min.", "Together these used 30 vCPU-hours.", "These runs were for 5 cuts of its faces together."]}}